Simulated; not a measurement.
{"formula": "Li3P7", "space_group": "P2_12_12_1", "property": "band gap under pressure", "method": {"name": "r²SCAN, from cells of slightly less and more volume with the shape and atoms relaxed, at 0 K", "program": "dft", "known_error": "In our tests of r²SCAN on nine mostly stiff crystals without moments, the gap's dE/d ln V was on average 1.0 eV from the measured one and its dE/dP 7 meV per GPa, though a soft crystal's error per GPa can be many times that."}, "notes": ["The remaining notes are on the crystal's structure and ground state.", "The gap in r²SCAN is typically 20 to 30% too narrow, by our tests."], "structure": {"cell": {"a": 7.625, "b": 9.831, "c": 10.536}, "sites": [["Li", "4a", 0.0703, 0.0255, 0.0147], ["Li", "4a", 0.0977, 0.801, 0.8093], ["Li", "4a", 0.1508, 0.6929, 0.3161], ["P", "4a", 0.0334, 0.9298, 0.2343], ["P", "4a", 0.0339, 0.9436, 0.566], ["P", "4a", 0.0945, 0.6334, 0.0048], ["P", "4a", 0.1265, 0.2816, 0.0046], ["P", "4a", 0.1366, 0.0483, 0.3882], ["P", "4a", 0.1841, 0.4287, 0.6178], ["P", "4a", 0.218, 0.3747, 0.1805]], "relaxed_in": "r²SCAN", "starting_structure": "a calculated one from the Materials Project"}, "values": {"gap_slope_with_pressure_meV_per_GPa": -51.9, "gap_slope_with_log_volume_eV": 1.36, "least_direct_gap_slope_with_log_volume_eV": 1.32, "hydrostatic_bulk_modulus_GPa": 26.2}, "ground_state": {"method": "r²SCAN", "program": "dft", "energy_above_hull_meV_per_atom": 3, "band_gap_eV": 2.08, "magnetic_order": "none"}, "notes_on_the_results": {"notes": ["With 2% less and more volume (steps of 0.02 in ln V), and the shape and atoms relaxed, the pressure changes by +0.55 and −0.49 GPa, which is a bulk modulus of 26.2 GPa. Each 1% of volume changes a by 0.23%, b by 0.36% and c by 0.41%.", "The r²SCAN gap changes by −28 meV when squeezed and by +26 meV when stretched, so dE/d ln V is 1.36 eV and dE/dP is −51.9 meV per GPa.", "The least direct gap changes by −29 meV when squeezed and by +24 meV when stretched, so its dE/d ln V is 1.32 eV and its dE/dP is −50.4 meV per GPa."]}, "run_times": {"this_property": ["r²SCAN relaxation in a fixed cell, 8 runs (40 atoms, 54 k-points): from 45 s (3 steps) to 99 s (7 steps) on 16 vCPUs (AMD EPYC), summing to 8.6 min.", "r²SCAN single point with band energies, 3 runs (40 atoms, 3×3×3 k-mesh, bands at 22 k-points): 23 to 24 s each on 16 vCPUs (AMD EPYC), summing to 71 s.", "Together these used 2.6 vCPU-hours."]}}